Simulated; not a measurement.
{"formula": "Cs3AlF6", "space_group": "R-3", "property": "relaxed structure and formation energy", "method": {"name": "r²SCAN", "program": "dft", "known_error": "On oxides and halides in our tests, it missed measured formation enthalpies by 0.07 eV per atom and volumes by 1% on average. Its competing phases and elements may have used any of our builds. Put on one zero, their energies agreed within 0.13 meV per atom in nine of ten, but about one magnetic run in fifty ended in another state."}, "notes": ["A learned potential took the relaxation's first steps, and DFT finished it. No distortion of lower symmetry was looked for, except any that an order of spins or orbitals brings, so the crystal may be unstable against one.", "The hull is built from a list of measured and predicted phases of these elements, in the same method. Most of those were relaxed by a learned potential and then loosely by DFT, which in a few left the potential's cell as it was.", "A label such as Cs1 counts that element's sites, in the structure's order.", "The formation energy is relative to bcc Cs, fcc Al and F₂ molecules.", "The gap of a halide in r²SCAN is typically 25 to 35% too narrow, by our tests."], "caution": "Some of these results are doubtful; see the notes after them.", "values": {"formation_energy_eV_per_atom": -3.41, "energy_above_hull_meV_per_atom": 8, "cohesive_energy_eV_per_atom": 4.5, "band_gap_eV": 7.38, "gap_is_direct": false, "least_direct_gap_eV": 7.41, "density_g_per_cm3": 4.51, "volume_Å3_per_atom": 19.88, "magnetic_order": "none", "dimensions_of_bonding": 3, "is_polar": false, "nearest_neighbours_Å": {"Al–F": 1.82, "Cs–F": 2.83}, "neighbours": {"Cs1": "6 F at 2.83 Å [CsF₆ octahedron]", "Cs2": "12 F at 3.12 to 3.56 Å [distorted CsF₁₂ cuboctahedron]", "Al": "6 F at 1.82 Å [AlF₆ octahedron]", "F": "1 Al at 1.82 Å and 5 Cs at 2.83 to 3.56 Å"}, "shortest_distances_of_other_pairs_Å": {"Cs–Al": 3.93, "Cs–Cs": 3.99}, "lowest_mixture_of_other_formulas": [{"formula": "Cs2AlF5", "space_group": "Pmn2_1", "share_of_atoms": 0.8, "formation_energy_eV_per_atom": -3.509}, {"formula": "CsF", "space_group": "Fm-3m", "share_of_atoms": 0.2, "formation_energy_eV_per_atom": -2.856, "structure_is_from": "the Materials Project"}], "energy_above_that_mixture_meV_per_atom": -31}, "measured": ["Measured on Cs3AlF6 (Fm-3m): volume 20.26 Å³/atom (diffraction)."], "structure": {"cell": {"a": 6.594, "c": 15.84}, "sites": [["Cs", "3a", 0, 0, 0], ["Cs", "6c", 0, 0, 0.2517], ["Al", "3b", 0, 0, 0.5], ["F", "18f", 0.0758, 0.504, 0.233]], "relaxed_in": "r²SCAN", "before_relaxation": {"source": "a calculated one from the Open Quantum Materials Database", "space_group": "R-3", "cell": {"a": 6.485, "c": 15.358}, "sites": [["Cs", "3a", 0, 0, 0], ["Cs", "6c", 0, 0, 0.2527], ["Al", "3b", 0, 0, 0.5], ["F", "18f", 0.0735, 0.4883, 0.2352]]}}, "notes_on_the_results": {"notes": ["The crystal lies 8 meV per atom above another structure of this formula, one built by analogy with a form of K₃AlF₆, in space group I4/m. That structure has a formation energy of −3.418 eV per atom and 19.5 Å³ per atom, and is listed with 50 atoms in its primitive cell. On its own mesh of k-points, that structure's gap is 7.3 eV in r²SCAN.", "Another structure of this formula, one from the Materials Project in space group Fm-3m, is level with the crystal, and has nearly the same volume.", "No moments survive from a start with parallel spins.", "The band gap is indirect, from the zone-boundary point k = (0.5, 0, 0.5) to Γ. The least direct gap lies at Γ. Here k is in the reciprocal axes of the conventional cell."]}, "run_times": {"relaxation_and_ground_state": ["The learned potential PET-MAD, first guess at the structure, which DFT may not use (10 atoms): 13 s on 4 vCPUs (AMD EPYC).", "r²SCAN single point, 2 runs (10 atoms): 6 s (6×6×6 k-mesh) and 7 s (4×4×4 k-mesh, spin-polarised) on 4 vCPUs (AMD EPYC).", "r²SCAN relaxation (10 atoms, 4×4×4 k-mesh, 5 steps): 11 s on 4 vCPUs (AMD EPYC).", "r²SCAN single point with band energies, 2 runs (10 atoms, 4×4×4 k-mesh): 8 s (bands at 25 k-points) and 13 s (bands at 80 k-points) on 4 vCPUs (AMD EPYC).", "Together these used 3.9 vCPU-minutes."]}}